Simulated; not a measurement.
{"formula": "Sc2Cr4Si3C3", "space_group": "C2/c", "property": "plasma frequency and Fermi velocity", "method": {"name": "r²SCAN", "program": "The DFT code and BoltzTraP2 26.3.1", "known_error": "In our tests on 28 metals, its plasma frequencies missed the measured ones by 13% in the median and were mostly too high, most of all in the magnets Fe and FeSn, at 1.7 and 2.6 times the measured."}, "notes": ["BoltzTraP2 interpolated the bands from 4221 irreducible k-points. The sums over the Fermi surface are at 300 K, without spin–orbit coupling. The plasma frequency is Drude's, unscreened. All electrons are taken to have one mean free path λ, which isn't calculated. Correlations that make electrons heavier are left out.", "These are the figures of the magnetic order that is given, and can change much with that order.", "The remaining notes are on the crystal's structure and ground state.", "r²SCAN can give a metal moments that are too large, or that the real one lacks, and can choose the wrong order."], "caution": "Some of these results are doubtful; see the notes after them.", "structure": {"cell": {"a": 8.883, "b": 5.14, "c": 12.821, "beta": 103.63}, "sites": [["Sc", "8f", 0.0412, 0.0805, 0.8851], ["Cr", "8f", 0.1101, 0.4075, 0.0808], ["Cr", "8f", 0.2272, 0.4209, 0.4193], ["Si", "4e", 0, 0.4292, 0.25], ["Si", "8f", 0.2425, 0.1567, 0.2502], ["C", "4c", 0.25, 0.25, 0], ["C", "8f", 0.0869, 0.2603, 0.5001]], "relaxed_in": "r²SCAN", "starting_structure": "a calculated one from the Open Quantum Materials Database"}, "values": {"plasma_frequency_eV": 1.33, "rms_fermi_velocity_1e5_m_per_s": 1.97, "resistivity_times_mean_free_path_1e-16_ohm_m2": 60.6, "lowest_plasma_frequency_eV": 1.0, "highest_plasma_frequency_eV": 1.6, "resistivity_times_mean_free_path_along_best_axis_1e-16_ohm_m2": 45.2, "resistivity_times_mean_free_path_along_worst_axis_1e-16_ohm_m2": 94.3}, "ground_state": {"method": "r²SCAN", "program": "dft", "energy_above_hull_meV_per_atom": 0, "magnetic_order": "antiferromagnetic"}, "notes_on_the_results": {"notes": ["The plasma frequency is 1.60 eV normal to the bc plane, 1.33 along b and 1.00 along c, with a root mean square of 1.33. On their own k-mesh, these sums have 0.21 states per eV and atom at the Fermi level.", "The resistivity times λ is 45.2 × 10⁻¹⁶ Ω m² at 3° from the normal to the bc plane, 59.7 along b and 94.3 at 3° from c, with a harmonic mean of 60.6.", "In this method it has few carriers, whose number rests on a slight overlap of the bands, so these figures are only rough."]}, "run_times": {"this_property": ["r²SCAN single point with band energies, 19 runs (24 atoms, 300 k-points, spin-polarised): from 93 s (bands at 86 k-points) to 4.3 min (bands at 528 k-points) on 16 vCPUs (AMD EPYC), summing to 62 min.", "BoltzTraP2, band interpolation and Boltzmann transport, 4 runs (24 atoms): from 4 s (14 bands, 86 irreducible k-points) to 14 s (16 bands, 1,469 irreducible k-points) on 4 vCPUs (AMD EPYC), summing to 28 s.", "BoltzTraP2, band interpolation and Boltzmann transport (24 atoms, 16 bands, 4,221 irreducible k-points): 95 s on 32 vCPUs (AMD EPYC).", "Together these used 17 vCPU-hours."]}}